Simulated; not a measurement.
{"formula": "Rb2PO3F", "space_group": "Pnma", "property": "elastic stiffness", "method": {"name": "r²SCAN, from the stresses under strains of about 1% with the atoms relaxed, at 0 K", "program": "dft", "known_error": "In our tests of r²SCAN on semiconductors and insulators without moments, the bulk modulus was typically 6% from the measured one (167 crystals), and the shear modulus 4%, mostly too high (57)."}, "notes": ["The constants are the independent ones, in Voigt's notation, with x along a and y in the plane of a and b.", "The first three moduli are a polycrystal's, as Hill's means of Reuss's and Voigt's bounds, and they give the sound speeds and the Debye temperature. The hydrostatic bulk modulus is a single crystal's, in the limit of zero pressure. The minimum conductivity is Cahill's estimate of what vibrations alone would carry in the same solid fully disordered, at high temperature, and isn't the crystal's.", "An elastically stable crystal can still have unstable vibrations.", "The remaining notes are on the crystal's structure and ground state.", "The gap in r²SCAN is typically 20 to 30% too narrow, by our tests."], "values": {"bulk_modulus_GPa": 29.4, "shear_modulus_GPa": 11.8, "young_modulus_GPa": 31.2, "poisson_ratio": 0.32, "elastically_stable": true, "elastic_constants_GPa": {"C11": 51.6, "C12": 17.5, "C13": 18.5, "C22": 50.0, "C23": 19.2, "C33": 52.9, "C44": 10.7, "C55": 13.8, "C66": 5.8}, "density_g_per_cm3": 3.52, "hydrostatic_bulk_modulus_GPa": 29.4, "bulk_modulus_bounds_GPa": [29.4, 29.4], "shear_modulus_bounds_GPa": [10.9, 12.7], "universal_anisotropy_index": 0.84, "bulk_over_shear_modulus": 2.5, "young_moduli_along_x_y_z_GPa": [42.4, 40.5, 42.5], "linear_compressibilities_along_x_y_z_per_TPa": [11.6, 11.9, 10.5], "longitudinal_sound_speed_km_per_s": 3.58, "transverse_sound_speed_km_per_s": 1.83, "mean_sound_speed_km_per_s": 2.05, "debye_temperature_K": 232, "minimum_lattice_thermal_conductivity_W_per_m_K": 0.58}, "structure": {"cell": {"a": 7.898, "b": 6.116, "c": 10.511}, "sites": [["Rb", "4c", 0.0037, 0.25, 0.2158], ["Rb", "4c", 0.1713, 0.25, 0.5796], ["P", "4c", 0.2421, 0.25, 0.9158], ["O", "4c", 0.3068, 0.25, 0.0511], ["O", "8d", 0.2251, 0.5417, 0.343], ["F", "4c", 0.0346, 0.25, 0.933]], "relaxed_in": "r²SCAN", "starting_structure": "a measured one from the Crystallography Open Database"}, "ground_state": {"method": "r²SCAN", "program": "dft", "energy_above_hull_meV_per_atom": 0, "magnetic_order": "none"}, "run_times": {"this_property": ["r²SCAN relaxation in a fixed cell for the elastic constants, 7 runs (28 atoms, 54 k-points): from 18 s (3 steps) to 27 s (6 steps) on 16 vCPUs (AMD EPYC), summing to 2.8 min."]}}